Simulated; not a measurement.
{"formula": "NiRu5Al6", "space_group": "Immm", "property": "optical response and colour of a metal", "method": {"name": "r²SCAN", "program": "dft", "known_error": "In our tests on 21 metals, its reflectance near 633 nm missed the measured one by 4 percentage points in the median, but by 19 to 28 in copper, TiN and AuAl₂, and in an earlier test by 38 in VN."}, "notes": ["The spectrum is that of independent particles, without local fields or spin–orbit coupling. The free electrons' damping isn't calculated, but taken as 0.1 eV. The transitions between bands are smeared by 0.1 eV, and their lifetimes, which would smooth peaks and dips, are left out.", "A reflectance is a flat surface's at normal incidence, and the colour is that of its mirror reflection in daylight. They and ε are means over polarisations. The film is free-standing and has that mean ε, and the sunlight is AM1.5G. The sphere is far smaller than the wavelength, and a value for a range is a mean over photon energy.", "The lowest plasmon is taken as the first energy at which ε₁ rises through zero with an ε₂ under 2, or under 5 if that zero is sharp. The strongest peak of energy loss can lie far higher. Over 8 eV ε₁ often grazes zero, so the plasmon can be many eV wide, and another zero could have counted. Its energy hasn't been tested against measurement."], "structure": {"cell": {"a": 4.189, "b": 5.95, "c": 12.554}, "sites": [["Ni", "2a", 0, 0, 0], ["Ru", "2d", 0.5, 0, 0.5], ["Ru", "4i", 0, 0, 0.3323], ["Ru", "4j", 0.5, 0, 0.1603], ["Al", "4h", 0, 0.2448, 0.5], ["Al", "8l", 0, 0.2522, 0.1679]], "relaxed_in": "r²SCAN", "starting_structure": "a calculated one from the Alexandria database"}, "values": {"unscreened_plasma_energy_of_free_electrons_eV": 5.15, "least_unscreened_plasma_energy_over_polarisations_eV": 4.62, "polarisation_of_plasmon_and_onset": "along a", "lowest_plasmon_eV": 23.16, "interband_onset_eV": null, "reflectance_percent": {"450 nm": 41, "550 nm": 39, "633 nm": 40, "650 nm": 41}, "permittivity_at_633_nm": {"ε1": 0.59, "ε2": 9.1}, "interband_ε2": {"0.5 eV": 62, "0.75 eV": 22, "1 eV": 12, "1.25 eV": 7.8, "1.5 eV": 6.9, "2 eV": 9.1, "3 eV": 10, "5 eV": 5.1}, "colour_CIELAB": {"L*": 69, "a*": 1, "b*": -1, "C*": 2}, "sunlight_absorbed_by_an_opaque_piece_percent": 40, "daylight_through_a_10_nm_film_percent": 40, "width_of_hyperbolic_range_eV": 0.0, "absorption_of_a_small_sphere_in_water_um2_per_um3": {"400 to 700 nm": 21, "700 to 1350 nm": 9.5}, "mean_interband_ε2_from_800_to_2500_nm": 17}, "ground_state": {"method": "r²SCAN", "program": "dft", "energy_above_hull_meV_per_atom": 8, "magnetic_order": "none"}, "notes_on_the_results": {"notes": ["The free electrons' plasma energy is 5.15 eV (5.5 along a, 5.3 along b and 4.6 along c). The plasmon is given for light polarised along a, where the crystal conducts best. That polarisation's ε₁ first rises through zero at 1.84 eV, but with an ε₂ of 8.1 that is too damped to count as a plasmon. The lowest zero that is sharp, or has little loss, is the plasmon at 23.16 eV.", "Up to 8 eV, the mean ε₂ of the transitions between bands has local peaks of 11 at 2.8 eV and 9.0 at 6.9 eV. For light polarised along a, the ε₂ of the transitions between bands is already over 1 at 0.3 eV, the lowest energy that is looked at, so no onset is given. A clear window, in which it stays under 1 just above the plasmon, is looked for only where the plasmon lies under 5 eV.", "At 633 nm, by axis, ε is 1.5 + 9.2i along a, −1.5 + 8.0i along b and 1.8 + 10i along c. Depending on the polarisation, it reflects 38% along a, 43% along b and 39% along c, a contrast of 5 points.", "Between 0.5 and 5 eV, a small sphere of it in water absorbs with its most prominent peak at 4.92 eV, where its cross-section for each volume is 63 μm² per μm³ and ε is 0.50 + 5.2i. The sphere's plasmon needs ε₁ near −3.5 and a small ε₂.", "From 3.99 eV to 4.67 eV, ε₁ is negative for one polarisation and positive for another, and that is the widest of several such stretches. But to count as hyperbolic it has to be larger in size than ε₂ in both, and no such range is 0.05 eV wide. Within that stretch it comes nearest at 4.24 eV, where ε is −0.25 + 8.3i along a, 0.99 + 8.2i along b and −0.61 + 8.0i along c."]}, "run_times": {"this_property": ["r²SCAN single point with independent-particle optics (12 atoms, 432 k-points, 140 bands, k·p interpolation between the k-points): 3.2 min on 4 vCPUs (AMD EPYC)."]}}